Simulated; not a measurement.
{"formula": "NdAu3Al7", "space_group": "R-3c", "property": "surface energy and work function", "of": {"face": "(1 0 -1 1)", "terminations": ["AuAl, with Nd at 0.47 Å beneath it as cut", "Al, with Al at 0.14 Å, AuAl at 0.69 Å and Al at 1.23 Å beneath it as cut"]}, "method": {"name": "r²SCAN on a slab", "program": "our DFT code", "known_error": "In our r²SCAN tests, work functions were 0.2 eV too low on average and up to 0.7 (37 faces of 16 crystals), and five elements' mean surface energies within 21% of measurement; compounds' are untested."}, "notes": ["The surface stress is rough: in our test on one face of a metal, it went from 0.8 to 1.9 N/m with the mesh and the thickness.", "The cut breaks 13.3 Au–Al (2.58 to 2.67 Å), 10.0 Al–Al (2.80 to 2.90 Å), 10.0 Nd–Al (3.31 to 3.39 Å) and 5.0 Nd–Au (3.26 Å) bonds per nm², for the two new faces together.", "The slab's two sides differ, so its energy and stress are their means, and any pair of numbers is in the order of the terminations.", "The slab is bare and stoichiometric. A learned potential (PET-OMat) chose its cut and starting positions, from which r²SCAN relaxed it, with its middle held. A reconstruction may have been missed, and no other thickness was tried.", "The values leave out spin–orbit coupling.", "The remaining notes are on the crystal's structure and ground state.", "Nd is calculated as trivalent, with its 4f electrons held in the core, so their moment and levels are left out. Its PAW file is pslibrary's, regenerated with an added f projector that was set by agreement with VASP.", "The ground state's values with spin–orbit coupling are our DFT code's without it, plus the changes that VASP finds in r²SCAN, since our DFT code can't add it with our PAW files that hold 4f electrons in the core."], "values": {"mean_surface_energy_J_per_m2": 1.36, "work_function_eV": [3.81, 4.38], "mean_tensile_surface_stress_averaged_over_directions_N_per_m": 0.5, "outer_atoms_move_out_from_slab_middle_A": [{"Au": -0.38, "Al": -0.2}, {"Al": -0.29}]}, "structure": {"cell": {"a": 8.111, "c": 21.089}, "sites": [["Nd", "6b", 0, 0, 0], ["Au", "18e", 0.3225, 0, 0.25], ["Al", "6a", 0, 0, 0.25], ["Al", "36f", 0.0099, 0.2041, 0.1371]], "relaxed_in": "r²SCAN", "starting_structure": "a measured one from the Crystallography Open Database", "slab": {"atoms": 44, "thickness_A": 13.3, "surface_cell": {"a": 8.11, "b": 8.45, "gamma": 118.7}}}, "ground_state": {"method": "r²SCAN", "program": "our DFT code", "energy_above_hull_meV_per_atom": 14, "magnetic_order_without_4f_moments": "none"}, "notes_on_the_results": {"notes": ["Another cut of this face gives 1.32 J/m², as the mean of its two sides.", "Another cut of this face gives 1.41 J/m²."]}, "run_times": {"this_property": ["The learned potential PET-OMat, first guess at the structure, which DFT may not use (22 atoms): 8 s on 4 vCPUs (AMD EPYC).", "The learned potential PET-OMat, screening and relaxations of candidate slabs, 4 runs (at most 112 atoms): from 1.7 min (1 face) to 6.4 min (14 faces) on 16 vCPUs (AMD EPYC), summing to 13 min.", "Our DFT code, r²SCAN relaxation in a fixed cell, 8 runs (cell with vacuum): from 37 s (44 atoms, 25 k-points, 6 steps) to 6.2 min (88 atoms, 15 k-points, 10 steps) on 16 vCPUs (AMD EPYC), summing to 22 min.", "Our DFT code, r²SCAN single point, 14 runs: from 34 s (22 atoms, 490 k-points) to 4.5 min (88 atoms, 28 k-points, cell with vacuum) on 16 vCPUs (AMD EPYC), summing to 28 min.", "Together these used 17 vCPU-hours.", "These runs were for 8 cuts of its faces together."]}}